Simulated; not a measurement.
{"formula": "CsBr", "space_group": "Pm-3m", "property": "sound speeds, the Debye temperature, and rough estimates of the thermal conductivity", "method": {"name": "Christoffel's equation for sound, starting from the crystal as relaxed in vdW-DF3-opt2", "program": "VASP 6.6.1", "run_in": "vdW-DF3-opt2", "by_quantity": ["Debye temperature, longitudinal speed of sound, transverse speed of sound: vdW-DF3-opt2, from the elastic constants"], "in_general": "The elastic constants, from strained cells in the ground state's own method, give the speeds and the Debye temperature. Cahill's model gives the conductivity of a glass, and Slack's formula a rough one for the crystal, with no scattering calculated and the anharmonicity guessed from Poisson's ratio. In our test on 51 measured crystals, with r²SCAN's elastic constants, Slack's was typically off by a factor of 2.6, either way. The ground state's own program gives the stresses. Our own scripts fit the elastic constants to them, and apply the published formulas."}, "values": {"longitudinal_sound_speed_of_a_polycrystal_in_km/s": 2.63, "shear_sound_speed_of_a_polycrystal_in_km/s": 1.53, "Debye_mean_of_the_sound_speeds_in_km/s": 1.7, "highest_sound_speed_in_any_direction_in_km/s": 2.66, "lowest_sound_speed_in_any_direction_in_km/s": 1.51, "acoustic_impedance_of_a_polycrystal_in_MRayl": 12.1, "Debye_temperature_from_the_elastic_constants_in_K": 150, "least_lattice_thermal_conductivity_at_300_K_by_Cahill's_model_in_W/(m_K)": 0.27, "lattice_thermal_conductivity_at_300_K_by_Slack's_formula_in_W/(m_K)": 3.8}, "structure": {"cell": {"a": 4.248}, "sites": [["Cs", "1a", 0, 0, 0], ["Br", "1b", 0.5, 0.5, 0.5]], "relaxed_in": "vdW-DF3-opt2", "starting_structure": "a measured one from the Crystallography Open Database"}, "notes_on_the_results": {"notes": ["Sound, from the elastic constants by VASP's vdW-DF3-opt2: in a polycrystal 2.63 km/s lengthwise and 1.53 in shear, from a bulk modulus of 17.5 GPa, a shear modulus of 10.8 GPa and a density of 4.61 g/cm³. Its acoustic impedance is 12.1 MRayl.", "The three waves' speeds in km/s are 2.66, 1.51 and 1.51 along a. Over all directions they range from 1.51 to 2.66.", "Debye temperature: 150 K, from a mean speed of 1.70 km/s, which is over the single crystal's directions and weights the slowest waves most.", "Cahill's model gives 0.27 W/(m K) at 300 K for the conductivity that its lattice would have as a glass, which is roughly the least that it could have.", "Slack's formula gives 3.8 W/(m K) at 300 K, for 2 atoms in the primitive cell and a Grüneisen parameter of 1.47, which is only guessed from Poisson's ratio, 0.24. No scattering of phonons was calculated."]}, "run_times": {"this_calculation": ["The learned potential PET-OMat, finite-difference Hessian to precondition DFT's relaxation, 2 runs (2 atoms): 1 s each on 4 vCPUs (AMD EPYC).", "VASP, vdW-DF3-opt2 relaxation in a fixed cell for the elastic constants, 2 runs (2 atoms, 256 k-points, 1 step): 14 to 22 s each on 16 vCPUs (AMD EPYC).", "Together these used 9.7 vCPU-minutes."]}}